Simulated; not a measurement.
{"formula": "Ba2CaAg2S4", "space_group": "C2/m", "property": "lattice thermal conductivity", "of": {"temperature_K": 600}, "method": {"name": "the phonons' Boltzmann equation with three-phonon, four-phonon and isotope scattering, and wave-like tunnelling between branches, on forces from r²SCAN+rVV10", "program": "The DFT code, phono3py 4.13 and FourPhonon 1.3, with our own scripts for the force constants", "known_error": "In our tests near 300 K, some in PBEsol, crystals that were too anharmonic for this method or had imaginary modes came out at 0.3 to 4 times the measured value."}, "notes": ["Ba and Ca are ordered here on sites with like surroundings, over which a real sample may mix them at random. The conductivity is the ordered model's. Scattering by disorder is left out, so the disordered alloy's may be several times lower, above all where it mixes unlike masses.", "Wavevectors q are in the reciprocal axes of the conventional cell.", "The remaining notes are on the crystal's structure and ground state.", "r²SCAN+rVV10 puts Cu's and Ag's filled d levels too high, so such a compound's gap is typically 0.6 to 1.1 eV too narrow, and can close."], "caution": "Some of these results are doubtful; see the notes after them.", "structure": {"cell": {"a": 15.235, "b": 4.078, "c": 7.508, "beta": 110.78}, "sites": [["Ag", "4i", 0.3194, 0, 0.0029], ["Ba", "4i", 0.1305, 0, 0.566], ["Ca", "2a", 0, 0, 0], ["S", "4i", 0.206, 0, 0.2236], ["S", "4i", 0.4834, 0, 0.2521]], "relaxed_in": "r²SCAN+rVV10", "starting_structure": "a calculated one from the Alexandria database"}, "values": {"conductivity_W_per_m_K": null}, "ground_state": {"method": "r²SCAN+rVV10", "program": "dft", "energy_above_hull_meV_per_atom": 29, "magnetic_order": "none"}, "notes_on_the_results": {"notes": ["The conductivity isn't settled, since in displacements as large as thermal motion's at 600 K the cubic forces are 31.9% of the harmonic ones, and we trust force constants of the lattice at rest only up to 30%. The fitted force constants give no imaginary phonon.", "Its phonons' widths are on average 13.1% of their frequencies, where we trust this perturbation theory only up to 8%. Without four-phonon scattering, whose calculated rates are unsure once they are so high, the mean width would be 7.3%. The solution itself came to 0.63 W/(m K), as a mean over directions. That and the figures below may be far off, and count as no values. In our tests, crystals that were too anharmonic mostly came out at 0.4 to 0.9 times their measured conductivities, but CuI at 4 times. The force constants were fitted to the forces in 158 randomly displaced supercells, with Born charges found by perturbation theory with r²SCAN.", "By direction, the solution came to 0.56 W/(m K) along a, 0.78 along b and 0.54 along c.", "The heat capacity is 1.69 MJ/(m³ K). In displacements as large as classical thermal motion's, the cubic forces are 32% of the harmonic ones. The strongest bonds set that figure, which says little of a loosely held atom. Over all the modes, most of which carry little heat, the phonons' widths are on average 13.1% of their frequencies, and would be 7.3% without four-phonon scattering. Four-phonon collisions make 25% of the scattering of those that carry the heat.", "Half of the heat is carried by phonons below 31 cm⁻¹, and nine tenths below 148, in a spectrum that reaches 293. Half is carried by free paths of over 10 nm, in modes that hold 0.41% of the heat capacity. Half is carried by phonons that are faster than 2.1 km/s, and half by those that live longer than 4.3 ps. These medians follow whichever modes still carry the heat, so more scattering can raise them.", "By frequency, in steps of 20 cm⁻¹ from zero, the shares of the heat are 25, 36, 10, 6, 5, 5, 3, 3, 2 and 1%, with 5% above 200. By branch, counted from the lowest at each wavevector, the first 6 carry 18, 30, 22, 2, 1 and 2%, and the other 21 together 25%.", "These are the 8 modes with the largest shares of the heat on this mesh of 1,350 wavevectors, each with its number of equivalent wavevectors, its frequency, speed and lifetime, and their joint share: branch 3 at q = (0, 1/15, 0), ×2, 24 cm⁻¹, 4.2 km/s, 13 ps, 3.1%; branch 3 at q = (1/5, 0, 0), ×2, 20 cm⁻¹, 4.2 km/s, 16 ps, 3.0%; branch 2 at q = (1/5, 0, −1/9), ×2, 14 cm⁻¹, 2.5 km/s, 38 ps, 2.7%; branch 2 at q = (1/5, 0, 0), ×2, 12 cm⁻¹, 2.5 km/s, 43 ps, 2.7%; branch 3 at q = (0, 0, 1/9), ×2, 24 cm⁻¹, 4.4 km/s, 12 ps, 2.6%; branch 2 at q = (0, 1/15, 0), ×2, 13 cm⁻¹, 2.3 km/s, 34 ps, 2.5%; branch 2 at q = (0, 1/15, 1/9), ×4, 19 cm⁻¹, 2.4 km/s, 19 ps, 2.3%; branch 1 at q = (1/5, 0, 0), ×2, 11 cm⁻¹, 2.3 km/s, 40 ps, 2.2%. The modes nearest Γ also stand for the longer waves that the mesh misses, so their shares, and those of the lowest frequencies, depend on the mesh. The four-phonon rates are sampled at random, so the lifetime and share of a mode that is scattered mostly that way can be far off.", "It would be 32% higher without four-phonon scattering, the same with one isotope of each element, and the same by relaxation times. Tunnelling between modes gives 32% of it, or 0.20 W/(m K), which is left out of the shares of the heat above. Our own correction for the longest sound waves, which phono3py's mesh samples poorly, gives 10% of the conductivity. In grains of 100 nm, whose walls scatter every phonon, it is 0.55 W/(m K), or 87% as much. That includes 0.20 W/(m K) of tunnelling, which was calculated again with the walls' scattering added to the modes' widths. Of the heat in those grains, tunnelling aside, half is carried below 38 cm⁻¹ and nine tenths below 158, and the lowest three branches carry 63%. With tunnelling, the conductivity within such a grain is 0.48 W/(m K) along a, 0.70 along b and 0.47 along c. Tunnelling isn't calculated again for the mean values without four-phonon scattering and with one isotope of each element, but is held at 0.20 W/(m K).", "By the fitted force constants, the lowest optical mode at Γ is 52 cm⁻¹, moving the atoms mostly along a, with 58% of its kinetic energy on Ag and 33% on Ba; and the lowest mode of the waves that double the cell, at q = (0, 0, 1/2), is 33 cm⁻¹, moving the atoms mostly along b, with 54% of its kinetic energy on Ag, 31% on Ba and 12% on S. Under 40 cm⁻¹ the fit can be off by tens of cm⁻¹, and can hide a weak instability. A mode can be low because its atoms are heavy, so these shares needn't show which atom is held most loosely.", "At 600 K its phonons are strongly damped. Heat then also shifts their frequencies, which is left out, and can change the value by a third or more.", "A separate calculation of its harmonic spectrum, by frozen waves, found no imaginary mode at its own wavevectors."]}, "run_times": {"this_property": ["Drawing of randomly displaced supercells: 2 s on 4 vCPUs (AMD EPYC).", "r²SCAN+rVV10 single point, 126 runs: from 7 s (36 atoms, 2×2×2 k-mesh) to 19 s (45 atoms, 12 k-points) on 16 vCPUs (AMD EPYC), summing to 24 min.", "r²SCAN+rVV10 single point, 36 runs (27 atoms): from 15 s to 24 s (both of those: 2×2×2 k-mesh) on 4 vCPUs (AMD EPYC), summing to 13 min.", "r²SCAN DFPT permittivity and Born charges with their ground state (9 atoms, 80 k-points, further k-points of its own for the field's response): 23 s on 16 vCPUs (AMD EPYC).", "phono3py and FourPhonon, phonon Boltzmann transport with three-phonon scattering and randomly sampled four-phonon processes, after a fit of force constants to given forces (9 atoms, 1,350 three-phonon q-points): 7.1 min on 16 vCPUs (AMD EPYC).", "Together these used 9.3 vCPU-hours."]}}